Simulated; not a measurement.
{"step": "cyclo[C(C(C)(CH2))CH(O)CC(C)CHCH]* → CH2C(C)CCHCHC(C)CCHO*", "face": "Ru(0001)", "about": "Part of a network of reactions for the thermal atomic layer deposition of Ru on itself. The slab was cut from the crystal at rev-vdW-DF2's lattice (a = 2.711, c = 4.276 Å), and is 6.4 Å thick, with its lowest 50% of atoms held. In rev-vdW-DF2's tests of this slab with Cl, CO and an adatom, a finer k-mesh than the energies' moved an energy of adsorption by up to 0.01 eV (0.5%), a wider cell (where the site was the same) by 0.01 eV (0.6%), and more held layers by 0.07 eV (3.3%), where the percentages are of those energies' mean size.", "method": "Plane-wave PAW DFT in our DFT code. rev-vdW-DF2 made the structures and vibrations, from starts that learned potentials proposed, and r²SCAN+rVV10, optB88-vdW and RPBE are single points on those structures. optB88-vdW is close kin to rev-vdW-DF2, so their agreement shows little, and RPBE has no dispersion, so it binds large fragments too weakly. A star marks what is adsorbed. Each fragment is alone in its cell on a clean face, where a film that grows is crowded and rough. Energies are electronic, with no zero-point energy unless they say so. The slab is Ru100, with its lowest 50 atoms held, in a cell of 1.59 nm² by 22.5 Å, with a dipole correction. Its k-mesh is 2×2 shifted for structures and 3×3 shifted for energies, which are extrapolated from a Gaussian smearing of 0.2 eV. Each energy had a search for lower electronic states. rev-vdW-DF2's also tested for a magnet, and the other methods have spin only where it found one. Wavenumbers are with the slab held still, so by the reduced mass the stretch of a bond to one of its atoms is too low, by up to about half where that atom is much the lighter. Reactants and products are each at their lowest found, and apart, from runs that aren't among those timed here. Atoms count as bonded within 1.22 times the sum of their covalent radii plus 0.1 Å, and hollows of different stacking aren't told apart.", "search": "The learned potential PET-MAD began 18 scans and 40 guesses with the bonds half made, and refined the lowest, which it also tried at 24 other places. Another learned potential climbed from 32 copies of the lowest tops. DFT tried 4 of the lowest paths, and a lower one may exist. Moves between sites and conformers are taken to be faster than the step. One calculator jumped between all these structures, which is the likely cause of any warning on its trajectory's energy.", "known_errors": ["Against 15 barriers of small molecules on Ru, Rh, Ir and NiAl, derived from measurements (three are those of functionals that match molecular beams, one of them RPBE), the mean absolute error was 0.41 eV (46% of the mean size) in rev-vdW-DF2, 0.50 (55%) in r²SCAN+rVV10, 0.35 (39%) in optB88-vdW and 0.16 (18%) in RPBE. On average rev-vdW-DF2 put the 7 from the gas 0.56 eV (77%) too low, the 5 splittings on the surface 0.29 eV (31%) too low and the 3 recombinations 0.28 eV (22%) too high. In rev-vdW-DF2, 29 differences between them of over 0.2 eV (0.87 on average) were 58% off, and 86% had the right sign. So rev-vdW-DF2 missed our pass mark (0.2 eV and 25%, with differences under 50% off and 85% right in sign). RPBE met it. Trends between faces are barely tested. No measured case had a halogen, a precursor or a large ligand, or was on Mo or a silicide.", "A random 162 steps were searched again on PET-MAD alone, about three times as hard and from another seed. In rev-vdW-DF2 its top was over 0.1 eV lower (about 14% of a typical barrier) in 24, and that much higher in 11. Only 10 of the lower ones were converged saddles that lead to the products, and those were at most 0.5 eV lower.", "As a test of the program alone, VASP made r²SCAN+rVV10 single points on the same structures for 1099 steps of smaller fragments without spin. Its barriers differed from our DFT code's by a mean 0.004 eV (0.6% of their mean size), and by at most 0.03."], "outcome": "The top is a saddle that was converged on DFT's forces, with a negative curvature along its mode. DFT relaxations from its two sides gave the structures before and after it. Those could stop at 0.05 eV/Å, so either may be a shelf and no true minimum.", "top_above_the_reactants_eV": {"rev-vdW-DF2": 0.46, "r²SCAN+rVV10": 0.47, "optB88-vdW": 0.58, "RPBE": 0.47, "range": "0.12 eV, 24% of their mean size (0.12 eV without RPBE)"}, "reaction_energy_eV": {"rev-vdW-DF2": -0.55, "r²SCAN+rVV10": -0.61, "optB88-vdW": -0.5, "RPBE": -0.74, "range": "0.24 eV, 40% of their mean size (0.11 eV without RPBE)", "signs": "agree"}, "rates": {"about": "By transition-state theory, at kT/h over the highest in free energy of the top and the two sides, with no tunnelling, diffusion or count of equivalent paths. Where two fragments meet, a constant is per site, and is to be multiplied by both coverages. The adsorbate's atoms vibrate harmonically on a rigid slab, with imaginary modes and those under 50 cm⁻¹ raised to that, which understates the entropy of what is loosely bound.", "°C": [200, 300, 400], "forward": {"rev-vdW-DF2_zero_point_change_to_the_top_eV": -0.11, "rev-vdW-DF2_prefactor_over_the_top_at_300_°C_per_s": "1.3e+13", "log10_rate_constant_per_s": {"rev-vdW-DF2": [9.3, 10.1, 10.6], "r²SCAN+rVV10": [9.2, 10.0, 10.5], "optB88-vdW": [8.0, 9.0, 9.7], "RPBE": [9.2, 10.0, 10.5], "range": [1.3, 1.1, 0.9], "range_without_RPBE": [1.3, 1.1, 0.9]}}, "backward": {"rev-vdW-DF2_zero_point_change_to_the_top_eV": -0.07, "rev-vdW-DF2_prefactor_over_the_top_at_300_°C_per_s": "1.5e+12", "log10_rate_constant_per_s": {"rev-vdW-DF2": [2.1, 3.9, 5.1], "r²SCAN+rVV10": [1.3, 3.2, 4.6], "optB88-vdW": [1.4, 3.3, 4.6], "RPBE": [0.0, 2.1, 3.6], "range": [2.1, 1.8, 1.5], "range_without_RPBE": [0.8, 0.7, 0.5]}}}, "in_rev-vdW-DF2": {"apart": {"cyclo[C(C(C)(CH2))CH(O)CC(C)CHCH]*": "C to 3 Ru (×2); C to 1 Ru (×4); C to 2 Ru; O to 1 Ru", "CH2C(C)CCHCHC(C)CCHO*": "C to 3 Ru (×2); C to 1 Ru (×5); C to 2 Ru (×2); O to 1 Ru"}, "along_the_path": {"before": {"eV_against_the_top_on_the_structures_mesh": -0.24, "parting_C4–C7_Å": 1.54, "bonded": "C to 3 Ru (×3); C to 1 Ru (×6); O to 2 Ru"}, "top": {"eV_against_the_top_on_the_structures_mesh": 0.0, "parting_C4–C7_Å": 1.83, "bonded": "C to 3 Ru (×3); C to 1 Ru (×6); O to 1 Ru"}, "after": {"eV_against_the_top_on_the_structures_mesh": -0.78, "parting_C4–C7_Å": 2.78, "bonded": "C to 3 Ru (×3); C to 1 Ru (×5); C to 2 Ru; O to 1 Ru"}}, "at_the_top": {"bonds_to_the_slab_Å": {"C1–Ru(s)": [2.01, 2.04, 2.11], "C2–Ru(s)": [2.08], "C3–Ru(s)": [2.03, 2.35, 2.46], "C4–Ru(s)": [2.36], "O6–Ru(s)": [2.1], "C7–Ru(s)": [2.17], "C8–Ru(s)": [2.09], "C9–Ru(s)": [1.96, 2.05, 2.11], "C10–Ru(s)": [2.3], "C13–Ru(s)": [2.27]}, "own_bonds_Å": {"C1–C2": 1.51, "C2–C3": 1.48, "C3–C4": 1.53, "C4–O6": 1.36, "C4–C7": 1.83, "C7–C8": 1.49, "C8–C9": 1.48, "C8–C10": 1.45, "C7–C13": 1.47, "C2–C15": 1.46, "C13–C15": 1.44}, "bader_charge_e": -2.08, "bader_charges_e": {"C1": -0.49, "C2": -0.08, "C3": -0.3, "C4": 0.58, "O6": -1.0, "C7": -0.17, "C8": -0.07, "C9": -0.49, "C10": -0.15, "C13": -0.12, "C15": -0.08}, "work_function_eV": {"clean": 5.29, "with_it": 4.84}, "d_band_centre_of_the_bonded_atoms_when_clean_eV": -1.46, "largest_move_of_a_slab_atom_Å": 0.16, "wavenumbers_cm-1": "397i 134 169 207 231 263 319 329 368 374 387 440 460 477 488 507 535 553 584 611 654 666 703 715 744 827 857 876 894 935 966 1003 1013 1048 1092 1121 1177 1191 1202 1222 1342 1344 1406 2864 3004 3038 3051 3097", "structure_Å": "C1 0.00 0.00 1.31; C2 -0.25 1.36 1.92; C3 -1.52 2.04 1.59; C4 -1.85 3.38 2.25; H5 -1.64 3.35 3.34; O6 -3.08 3.91 2.01; C7 -0.40 4.43 1.90; C8 -0.38 5.92 2.04; C9 -1.32 6.76 1.27; C10 0.89 6.59 2.20; H11 1.76 6.07 2.60; H12 0.86 7.66 2.42; C13 0.82 3.67 2.22; H14 1.60 4.15 2.81; C15 0.88 2.23 2.20; H16 1.81 1.77 2.56; Ru(s) 0.16 1.45 -0.11; Ru(s) 1.50 -0.94 0.15; Ru(s) -1.27 -0.98 0.09; Ru(s) -1.22 3.76 0.01; Ru(s) -2.65 1.35 0.04; Ru(s) -3.89 3.72 0.09; Ru(s) 0.25 6.06 0.05; Ru(s) -2.69 6.03 0.06; Ru(s) -1.22 8.45 0.12; Ru(s) 1.55 3.70 0.08"}}, "run_times": ["a search for a fragment's poses with the learned potential PET-MAD (116 atoms): 1,010 s on 16 vCPUs (AMD EPYC).", "a search for a step's saddles with the learned potential PET-MAD (116 atoms): 1,082 s on 16 vCPUs (AMD EPYC).", "rev-vdW-DF2 search for a saddle and its ends in our DFT code, with the learned potential PET-MAD choosing the steps, 2 runs (116 atoms): 948 to 2,172 s each on 16 vCPUs (AMD EPYC).", "rev-vdW-DF2 relaxation of a slab in our DFT code (100 atoms): 82 s on 16 vCPUs (AMD EPYC).", "rev-vdW-DF2 single point on a slab in our DFT code, with a search for lower electronic states, 3 runs (100 to 116 atoms): 38 to 1,120 s each on 16 vCPUs (AMD EPYC).", "r²SCAN+rVV10 single point on a slab in our DFT code, with a search for lower electronic states, 2 runs (100 to 116 atoms): 295 to 445 s each on 16 vCPUs (AMD EPYC).", "optB88-vdW single point on a slab in our DFT code, with a search for lower electronic states, 2 runs (100 to 116 atoms): 97 to 162 s each on 16 vCPUs (AMD EPYC).", "RPBE single point on a slab in our DFT code, with a search for lower electronic states, 2 runs (100 to 116 atoms): 71 to 127 s each on 16 vCPUs (AMD EPYC).", "searches for saddles and their ends with a learned potential, and not DFT (116 atoms): 20 s on one shared H100.", "rev-vdW-DF2 force constants of an adsorbate by finite differences in our DFT code, 3 runs (116 atoms): 1,250 to 1,709 s each on 16 vCPUs (AMD EPYC)."]}